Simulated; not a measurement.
{"material": "Sr₀.₅Pb₀.₅ZrO₃/LaScO₃ on Sr₀.₅Pb₀.₅ZrO₃(001)", "family": "junctions of perovskite oxides", "design": {"substrate": "Sr0.5Pb0.5ZrO3", "face": "001", "first": "Sr0.5Pb0.5ZrO3", "second": "LaScO3"}, "junction": "Sr₀.₅Pb₀.₅ZrO₃/LaScO₃ on Sr₀.₅Pb₀.₅ZrO₃(001)", "structure": "perovskite", "substrate": "Sr₀.₅Pb₀.₅ZrO₃", "face": "(001)", "method": {"program": "dft", "version": "0.2.0 for most permittivities and relaxations of superlattices", "settings": "PAW at 520 eV. Each layer is relaxed in r²SCAN as a strained bulk crystal. Its band edges are those of a dielectric-dependent hybrid, which is PBE0 with its share of exact exchange set once to the inverse of the layer's electronic permittivity in r²SCAN. r²SCAN adds the shifts from a finer k-mesh and from spin–orbit coupling. The potentials at the atoms of an r²SCAN superlattice line up the two layers, whose middles are held while the interfaces relax, and the barriers are the mean of its two interfaces'."}, "check_against_measurements": {"summary": "The barrier for holes was compared with five measured junctions (Schafranek et al., 2011; Treske et al., 2015; Baniecki et al., 2017; Kim et al., 2019; Hoffmann et al., 2026), which are too few for a verdict. Two of the five are photoemission values that their authors think 0.3 and 0.4 eV too small, and two more junctions were left out since laboratories disagree. Its mean error was 0.58 eV in a value, more than the measured values' mean size of 0.34 eV, and 0.43 eV in a change between two junctions, which beats predicting no change (0.73 eV) only through one of the five. Two barriers calculated as 1.1 eV were measured as 0.16 and 0.30 eV, and one calculated as −0.54 eV as 0.15 eV. HSE06, which hadn't been chosen beforehand, did better on the same five, with 0.37 eV in a value and 0.16 eV in a change. The barrier for electrons did worse than predicting no change, with a mean error of 1.2 eV on six junctions, whose values were derived from valence offsets and gaps, or from tunnelling fits that their authors call underestimates (Kim et al., 2017 and 2019; Cho et al., 2021). Alloys and the gaps are unchecked.", "properties": {"barrier for holes": {"bar": "missed, with too few cases, an error in a change of 0.43 eV, against a bar of 0.35 and 0.73 for predicting no change, and an error in a value of 0.58 eV, against a bar of 0.17", "least_change_taken_as_resolved": "0.75 eV"}}, "failed": {"barrier for electrons": "an error in a change of 0.83 eV, against a bar of 0.13 and 0.27 for predicting no change"}}, "warnings": "An alloy is one small ordered cell, the interfaces are undoped, and the atoms don't vibrate. Whether a layer could be grown, or would relax its strain, separate or take another structure, is untested. Each bulk layer keeps a centre of inversion, so a ferroelectric is calculated unpolarised. The superlattice's free planes can polarise. In five junctions with a titanate, barring their moves in the plane changed the r²SCAN line-up by up to 0.05 eV. Relaxed in the DFT code's r²SCAN, eleven alloys' lattice constants lay from 0.1% below to 0.8% above the interpolated ones, so an alloy's strains can be out by that much. Two B cations in equal amounts are in rock-salt order, whose gap may be far from a random alloy's. The layers share an AO plane at one interface and a BO₂ plane at the other, and the barriers are the mean of the two. Those planes leave no charge even where the cations' valences differ, so any electron gas is left out.", "definitions": "The barrier for electrons is the second layer's conduction edge less the first's, and that for holes is the first's valence edge less the second's. Of the four methods, the last is the result, and the only one that the check against measurements speaks of. The substrate only sets the lattice in the plane. Strain is positive under tension, against a lattice that in an alloy is interpolated linearly between calculated ones.", "barriers_from_the_first_layer_into_the_second_eV": {"r²SCAN": {"electrons": 0.497, "holes": 0.421}, "HSE06": {"electrons": 0.85, "holes": 0.655}, "dielectric-dependent hybrid": {"electrons": 0.871, "holes": 0.713}, "that hybrid with spin–orbit coupling": {"electrons": 1.052, "holes": 0.704}}, "calculated_alignment": "straddling (type I)", "layers": [{"material": "Sr₀.₅Pb₀.₅ZrO₃", "is_an_ordered_model_of_an_alloy": true, "strains_along_the_cell_vectors_in_the_plane_percent": [0.0, 0.0], "principal_strains_in_the_plane_percent": [-0.0, -0.0], "strain_along_the_growth_percent": -0.02, "mean_bonds_A": {"Zr–O": 2.104}, "mean_B_O_B_angles_degrees": {"in the plane": 156.7, "across the plane": 156.7}, "electronic_permittivity_r2scan": 5.03, "share_of_exact_exchange": 0.199, "orbitals_of_the_edges_r2scan": {"valence": {"O 2p": 0.769, "Pb 6s": 0.223}, "conduction": {"O 2s": 0.007, "O 2p": 0.017, "Zr 4d": 0.914, "Pb 6p": 0.059}}, "gap_eV": {"r²SCAN": 3.428, "HSE06": 4.171, "dielectric-dependent hybrid": 4.491, "that hybrid with spin–orbit coupling": 4.31}, "structure_before_relaxing_A": {"symbols": ["O", "O", "O", "O", "O", "O", "O", "O", "O", "O", "O", "O", "Zr", "Zr", "Zr", "Zr", "Sr", "Pb", "Sr", "Pb"], "cell": [[5.829, 0.0, 0.0], [0.0, 5.829, 0.0], [0.0, 0.0, 8.243]], "positions": [[1.311525, 1.602975, -0.206086], [4.226025, 1.311525, 0.206086], [1.602975, 4.517475, -0.206086], [4.517475, 4.226025, 0.206086], [0.291434, 0.0, 2.06075], [2.623066, 2.9145, 2.06075], [1.311525, 1.602975, 4.327586], [4.226025, 1.311525, 3.915414], [1.602975, 4.517475, 4.327586], [4.517475, 4.226025, 3.915414], [-0.291434, 0.0, 6.18225], [3.205934, 2.9145, 6.18225], [0.0, 0.0, 0.0], [2.9145, 2.9145, 0.0], [0.0, 0.0, 4.1215], [2.9145, 2.9145, 4.1215], [2.9145, 0.0, 2.06075], [0.0, 2.9145, 2.06075], [2.9145, 0.0, 6.18225], [0.0, 2.9145, 6.18225]]}, "structure_after_relaxing_A": {"symbols": ["O", "O", "O", "O", "O", "O", "O", "O", "O", "O", "O", "O", "Zr", "Zr", "Zr", "Zr", "Sr", "Pb", "Sr", "Pb"], "cell": [[5.829, 0.0, 0.0], [0.0, 5.829, 0.0], [0.0, 0.0, 8.241311]], "positions": [[1.281213, 1.635212, 7.886947], [4.148702, 1.237045, 0.275885], [1.680298, 4.591955, 7.965426], [4.547787, 4.193788, 0.354364], [0.420765, 0.078386, 2.060328], [2.498506, 2.981388, 2.060328], [1.281213, 1.635212, 4.47502], [4.148702, 1.237045, 3.84477], [1.680298, 4.591955, 4.396541], [4.547787, 4.193788, 3.766291], [5.408235, -0.078386, 6.180983], [3.330494, 2.847612, 6.180983], [0.0, -0.0, -0.0], [2.9145, 2.9145, -0.0], [0.0, -0.0, 4.120655], [2.9145, 2.9145, 4.120655], [2.942526, -0.152872, 2.060328], [-0.050668, 2.826402, 2.060328], [2.886474, 0.152872, 6.180983], [0.050668, 3.002598, 6.180983]]}}, {"material": "LaScO₃", "is_an_ordered_model_of_an_alloy": false, "strains_along_the_cell_vectors_in_the_plane_percent": [1.67, 1.67], "principal_strains_in_the_plane_percent": [1.67, 1.67], "strain_along_the_growth_percent": -1.4, "mean_bonds_A": {"Sc–O": 2.121}, "mean_B_O_B_angles_degrees": {"in the plane": 149.7, "across the plane": 145.5}, "electronic_permittivity_r2scan": 4.63, "share_of_exact_exchange": 0.216, "orbitals_of_the_edges_r2scan": {"valence": {"O 2p": 0.976, "La 5p": 0.006, "La 5d": 0.01}, "conduction": {"O 2p": 0.02, "Sc 3d": 0.629, "La 5d": 0.094, "La 4f": 0.256}}, "gap_eV": {"r²SCAN": 4.346, "HSE06": 5.677, "dielectric-dependent hybrid": 6.074, "that hybrid with spin–orbit coupling": 6.066}, "structure_before_relaxing_A": {"symbols": ["O", "O", "O", "O", "O", "O", "O", "O", "O", "O", "O", "O", "Sc", "Sc", "Sc", "Sc", "La", "La", "La", "La"], "cell": [[5.829, 0.0, 0.0], [0.0, 5.829, 0.0], [0.0, 0.0, 8.026624]], "positions": [[1.311525, 1.602975, -0.200683], [4.226025, 1.311525, 0.200683], [1.602975, 4.517475, -0.200683], [4.517475, 4.226025, 0.200683], [0.291425, 0.0, 2.006656], [2.623075, 2.9145, 2.006656], [1.311525, 1.602975, 4.213994], [4.226025, 1.311525, 3.812629], [1.602975, 4.517475, 4.213994], [4.517475, 4.226025, 3.812629], [-0.291425, 0.0, 6.019968], [3.205925, 2.9145, 6.019968], [0.0, 0.0, 0.0], [2.9145, 2.9145, 0.0], [0.0, 0.0, 4.013312], [2.9145, 2.9145, 4.013312], [2.9145, 0.0, 2.006656], [0.0, 2.9145, 2.006656], [2.9145, 0.0, 6.019968], [0.0, 2.9145, 6.019968]]}, "structure_after_relaxing_A": {"symbols": ["O", "O", "O", "O", "O", "O", "O", "O", "O", "O", "O", "O", "Sc", "Sc", "Sc", "Sc", "La", "La", "La", "La"], "cell": [[5.829, 0.0, 0.0], [0.0, 5.829, 0.0], [0.0, 0.0, 7.993302]], "positions": [[1.201143, 1.724147, 7.576118], [4.115643, 1.190353, 0.417184], [1.713357, 4.638647, 7.576118], [4.627857, 4.104853, 0.417184], [0.588472, 0.199642, 1.998326], [2.326028, 3.114142, 1.998326], [1.201143, 1.724147, 4.413835], [4.115643, 1.190353, 3.579467], [1.713357, 4.638647, 4.413835], [4.627857, 4.104853, 3.579467], [5.240528, -0.199642, 5.994977], [3.502972, 2.714858, 5.994977], [0.0, 0.0, 0.0], [2.9145, 2.9145, 0.0], [0.0, -0.0, 3.996651], [2.9145, 2.9145, 3.996651], [2.962412, -0.245001, 1.998326], [-0.047912, 2.669499, 1.998326], [2.866588, 0.245001, 5.994977], [0.047912, 3.159501, 5.994977]]}}], "superlattice": {"thicknesses_A": {"LaScO₃": 22.0, "Sr₀.₅Pb₀.₅ZrO₃": 26.8}, "atoms_held": [1, 3, 6, 8, 11, 14, 17, 20, 23, 26, 29, 31, 34, 36, 39, 42, 45, 48, 51, 53, 56, 59, 63, 66, 70, 73, 76, 79, 82, 85, 89, 92, 95, 98, 102, 105, 108, 111, 115, 118], "structure_before_relaxing_A": {"symbols": ["O", "O", "O", "O", "O", "O", "O", "O", "O", "O", "O", "O", "O", "O", "O", "O", "O", "O", "O", "O", "O", "O", "O", "O", "O", "O", "O", "O", "O", "O", "O", "O", "O", "Sc", "Sc", "Sc", "Sc", "Sc", "Sc", "Sc", "Sc", "Sc", "Sc", "Sc", "La", "La", "La", "La", "La", "La", "La", "La", "La", "La", "La", "O", "O", "O", "O", "O", "O", "O", "O", "O", "O", "O", "O", "O", "O", "O", "O", "O", "O", "O", "O", "O", "O", "O", "O", "O", "O", "O", "O", "O", "O", "O", "O", "O", "O", "O", "O", "O", "O", "O", "Zr", "Zr", "Zr", "Zr", "Zr", "Zr", "Zr", "Zr", "Zr", "Zr", "Zr", "Zr", "Zr", "Sr", "Sr", "Sr", "Pb", "Pb", "Pb", "Sr", "Sr", "Sr", "Sr", "Pb", "Pb", "Pb"], "cell": [[5.829, 0.0, 0.0], [0.0, 5.829, 0.0], [0.0, 0.0, 48.765841]], "positions": [[1.201143, 1.724147, 48.348657], [1.201143, 1.724147, 7.576118], [1.201143, 1.724147, 15.56942], [4.115643, 1.190353, 8.410486], [4.115643, 1.190353, 16.403788], [1.713357, 4.638647, 48.348657], [1.713357, 4.638647, 7.576118], [1.713357, 4.638647, 15.56942], [4.627857, 4.104853, 8.410486], [4.627857, 4.104853, 16.403788], [0.588472, 0.199642, 1.998326], [0.588472, 0.199642, 9.991628], [0.588472, 0.199642, 17.98493], [2.326028, 3.114142, 1.998326], [2.326028, 3.114142, 9.991628], [2.326028, 3.114142, 17.98493], [1.201143, 1.724147, 4.413835], [1.201143, 1.724147, 12.407137], [1.201143, 1.724147, 20.400439], [4.115643, 1.190353, 3.579467], [4.115643, 1.190353, 11.572769], [4.115643, 1.190353, 19.566071], [1.713357, 4.638647, 4.413835], [1.713357, 4.638647, 12.407137], [1.713357, 4.638647, 20.400439], [4.627857, 4.104853, 3.579467], [4.627857, 4.104853, 11.572769], [4.627857, 4.104853, 19.566071], [5.240528, 5.629358, 5.994977], [5.240528, 5.629358, 13.988279], [3.502972, 2.714858, 5.994977], [3.502972, 2.714858, 13.988279], [3.502972, 2.714858, 21.981581], [-0.0, 0.0, -0.0], [-0.0, 0.0, 7.993302], [-0.0, 0.0, 15.986604], [2.9145, 2.9145, 7.993302], [2.9145, 2.9145, 15.986604], [-0.0, 0.0, 3.996651], [-0.0, 0.0, 11.989953], [-0.0, 0.0, 19.983255], [2.9145, 2.9145, 3.996651], [2.9145, 2.9145, 11.989953], [2.9145, 2.9145, 19.983255], [2.962412, 5.583999, 1.998326], [2.962412, 5.583999, 9.991628], [2.962412, 5.583999, 17.98493], [5.781088, 2.669499, 1.998326], [5.781088, 2.669499, 9.991628], [5.781088, 2.669499, 17.98493], [2.866588, 0.245001, 5.994977], [2.866588, 0.245001, 13.988279], [0.047912, 3.159501, 5.994977], [0.047912, 3.159501, 13.988279], [0.047912, 3.159501, 21.981581], [1.281213, 1.635212, 23.687544], [1.281213, 1.635212, 31.928855], [1.281213, 1.635212, 40.170166], [4.148702, 1.237045, 24.317793], [4.148702, 1.237045, 32.559104], [4.148702, 1.237045, 40.800415], [4.148702, 1.237045, 0.275885], [1.680298, 4.591955, 23.766023], [1.680298, 4.591955, 32.007334], [1.680298, 4.591955, 40.248645], [4.547787, 4.193788, 24.396272], [4.547787, 4.193788, 32.637583], [4.547787, 4.193788, 40.878894], [4.547787, 4.193788, 0.354364], [0.420765, 0.078386, 26.102236], [0.420765, 0.078386, 34.343547], [0.420765, 0.078386, 42.584858], [2.498506, 2.981388, 26.102236], [2.498506, 2.981388, 34.343547], [2.498506, 2.981388, 42.584858], [1.281213, 1.635212, 28.516928], [1.281213, 1.635212, 36.758239], [1.281213, 1.635212, 44.99955], [4.148702, 1.237045, 27.886678], [4.148702, 1.237045, 36.127989], [4.148702, 1.237045, 44.3693], [1.680298, 4.591955, 28.438449], [1.680298, 4.591955, 36.67976], [1.680298, 4.591955, 44.921071], [4.547787, 4.193788, 27.808199], [4.547787, 4.193788, 36.04951], [4.547787, 4.193788, 44.290821], [5.408235, 5.750614, 21.98158], [5.408235, 5.750614, 30.222891], [5.408235, 5.750614, 38.464202], [5.408235, 5.750614, 46.705513], [3.330494, 2.847612, 30.222891], [3.330494, 2.847612, 38.464202], [3.330494, 2.847612, 46.705513], [0.0, 0.0, 24.041908], [0.0, 0.0, 32.283219], [0.0, 0.0, 40.52453], [2.9145, 2.9145, 24.041908], [2.9145, 2.9145, 32.283219], [2.9145, 2.9145, 40.52453], [2.9145, 2.9145, 0.0], [0.0, 0.0, 28.162563], [0.0, 0.0, 36.403874], [0.0, 0.0, 44.645185], [2.9145, 2.9145, 28.162563], [2.9145, 2.9145, 36.403874], [2.9145, 2.9145, 44.645185], [2.942526, 5.676128, 26.102236], [2.942526, 5.676128, 34.343547], [2.942526, 5.676128, 42.584858], [5.778332, 2.826402, 26.102236], [5.778332, 2.826402, 34.343547], [5.778332, 2.826402, 42.584858], [2.886474, 0.152872, 21.98158], [2.886474, 0.152872, 30.222891], [2.886474, 0.152872, 38.464202], [2.886474, 0.152872, 46.705513], [0.050668, 3.002598, 30.222891], [0.050668, 3.002598, 38.464202], [0.050668, 3.002598, 46.705513]]}, "structure_after_relaxing_A": {"symbols": ["O", "O", "O", "O", "O", "O", "O", "O", "O", "O", "O", "O", "O", "O", "O", "O", "O", "O", "O", "O", "O", "O", "O", "O", "O", "O", "O", "O", "O", "O", "O", "O", "O", "Sc", "Sc", "Sc", "Sc", "Sc", "Sc", "Sc", "Sc", "Sc", "Sc", "Sc", "La", "La", "La", "La", "La", "La", "La", "La", "La", "La", "La", "O", "O", "O", "O", "O", "O", "O", "O", "O", "O", "O", "O", "O", "O", "O", "O", "O", "O", "O", "O", "O", "O", "O", "O", "O", "O", "O", "O", "O", "O", "O", "O", "O", "O", "O", "O", "O", "O", "O", "Zr", "Zr", "Zr", "Zr", "Zr", "Zr", "Zr", "Zr", "Zr", "Zr", "Zr", "Zr", "Zr", "Sr", "Sr", "Sr", "Pb", "Pb", "Pb", "Sr", "Sr", "Sr", "Sr", "Pb", "Pb", "Pb"], "cell": [[5.829, 0.0, 0.0], [0.0, 5.829, 0.0], [0.0, 0.0, 48.765841]], "positions": [[1.224575, 1.731203, 48.525188], [1.201143, 1.724147, 7.576118], [1.197143, 1.725972, 15.564659], [4.115643, 1.190353, 8.410486], [4.108924, 1.185979, 16.40195], [1.803778, 4.702165, 48.522306], [1.713357, 4.638647, 7.576118], [1.711708, 4.640207, 15.569409], [4.627857, 4.104853, 8.410486], [4.62477, 4.107838, 16.412487], [0.562094, 0.187895, 2.005823], [0.588472, 0.199642, 9.991628], [0.582208, 0.203624, 17.982235], [2.352097, 3.089303, 2.009742], [2.326028, 3.114142, 9.991628], [2.332226, 3.101701, 17.977116], [1.202619, 1.729142, 4.40532], [1.201143, 1.724147, 12.407137], [1.152837, 1.744534, 20.361142], [4.124311, 1.202722, 3.588919], [4.115643, 1.190353, 11.572769], [4.114488, 1.20595, 19.56628], [1.722706, 4.646425, 4.408882], [1.713357, 4.638647, 12.407137], [1.620234, 4.56175, 20.350259], [4.633651, 4.101965, 3.596805], [4.627857, 4.104853, 11.572769], [4.595832, 4.115573, 19.606645], [5.240623, 5.62908, 5.99848], [5.240528, 5.629358, 13.988279], [3.50402, 2.714869, 6.000575], [3.502972, 2.714858, 13.988279], [3.459786, 2.799432, 22.019009], [0.041701, -0.063755, -0.022144], [0.0, 0.0, 7.993302], [-0.003438, 0.004419, 15.987011], [2.9145, 2.9145, 7.993302], [2.91279, 2.913505, 15.987152], [-0.003816, -0.006194, 4.000157], [0.0, 0.0, 11.989953], [0.003346, 0.008603, 19.973196], [2.92503, 2.927793, 4.014061], [2.9145, 2.9145, 11.989953], [2.880684, 2.898269, 19.975973], [2.947157, 5.627855, 1.997938], [2.962412, 5.583999, 9.991628], [2.959187, 5.58353, 17.992814], [5.780784, 2.646002, 2.010626], [5.781088, 2.669499, 9.991628], [5.776439, 2.679788, 17.999463], [2.86798, 0.246926, 6.000107], [2.866588, 0.245001, 13.988279], [0.048572, 3.158014, 5.997023], [0.047912, 3.159501, 13.988279], [0.037184, 3.185774, 21.890198], [1.220303, 1.66766, 23.610076], [1.281213, 1.635212, 31.928855], [1.275579, 1.644884, 40.167085], [4.07943, 1.179335, 24.33275], [4.148702, 1.237045, 32.559104], [4.166896, 1.263199, 40.809226], [4.173342, 1.296051, 0.440332], [1.592213, 4.515416, 23.655089], [1.680298, 4.591955, 32.007334], [1.677292, 4.601605, 40.24538], [4.559442, 4.150973, 24.333377], [4.547787, 4.193788, 32.637583], [4.52278, 4.222905, 40.86757], [4.56564, 4.186054, 0.458181], [0.411013, -0.153558, 26.091549], [0.420765, 0.078386, 34.343547], [0.423055, 0.158786, 42.581339], [2.532088, 3.0276, 26.093862], [2.498506, 2.981388, 34.343547], [2.485311, 2.970599, 42.573418], [1.313445, 1.58937, 28.493953], [1.281213, 1.635212, 36.758239], [1.303027, 1.632248, 44.945247], [4.13709, 1.21501, 27.909074], [4.148702, 1.237045, 36.127989], [4.207042, 1.306593, 44.310427], [1.642123, 4.545275, 28.47113], [1.680298, 4.591955, 36.67976], [1.701199, 4.619864, 44.884709], [4.531714, 4.199027, 27.828083], [4.547787, 4.193788, 36.04951], [4.496077, 4.259717, 44.316511], [5.346743, 5.639667, 22.029694], [5.407628, 5.696955, 30.219691], [5.408235, 5.750614, 38.464202], [5.431945, 6.036812, 46.697745], [3.338826, 2.855519, 30.223319], [3.330494, 2.847612, 38.464202], [3.27524, 2.779289, 46.699903], [-0.034168, 0.070413, 24.02076], [0.0, 0.0, 32.283219], [-0.00194, -0.018723, 40.519793], [2.908074, 2.908728, 24.014585], [2.9145, 2.9145, 32.283219], [2.916367, 2.922543, 40.523349], [2.903667, 2.938295, -0.036137], [-0.005676, 0.040258, 28.169017], [0.0, 0.0, 36.403874], [0.008994, -0.059797, 44.646395], [2.912773, 2.909869, 28.164207], [2.9145, 2.9145, 36.403874], [2.914907, 2.919114, 44.616242], [2.94223, 5.677453, 26.134319], [2.942526, 5.676128, 34.343547], [2.946624, 5.689104, 42.581703], [5.799796, 3.097538, 26.093221], [5.778332, 2.826402, 34.343547], [5.785018, 2.690761, 42.588878], [2.864268, 0.183986, 21.929014], [2.883791, 0.149919, 30.223779], [2.886474, 0.152872, 38.464202], [2.899355, 0.135528, 46.667354], [0.046833, 3.071397, 30.221827], [0.050668, 3.002598, 38.464202], [0.0236, 2.659345, 46.702058]]}}, "run_times": ["r²SCAN relaxation of a strained layer in the DFT code, 4 runs (20 atoms): 25 to 62 s each on 16 vCPUs (AMD EPYC, Intel Xeon).", "r²SCAN bands and permittivity of a strained layer in the DFT code, 2 runs (20 atoms): 54 to 75 s each on 16 vCPUs (AMD EPYC).", "r²SCAN, HSE06, dielectric-dependent hybrid and spin–orbit levels of a strained layer in the DFT code, 2 runs (20 atoms): 150 to 163 s each on 16 vCPUs (AMD EPYC).", "r²SCAN relaxation of the superlattice (120 atoms): 350 s on 16 vCPUs (AMD EPYC)."]}